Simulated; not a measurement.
{"formula": "C4H14B5NO11", "space_group": "P-1", "property": "spin–orbit splittings at the band edges", "method": {"name": "r²SCAN with spin–orbit coupling", "program": "dft", "known_error": "In our tests on 11 semiconductors with no atom heavier than tellurium, r²SCAN's split-off energies were typically 5% under the measured ones (in Carrier and Wei, arXiv:cond-mat/0403409), while its gaps are usually too narrow, and its spin splittings have had only one test against measurement (Sakano et al., arXiv:1205.3005)."}, "notes": ["The bands, and so the gap, were made self-consistent with spin–orbit coupling, with no atom moved.", "The crystal has an inversion, which with time reversal keeps every level twofold, so no band's spins are split.", "Coordinates of k are in the reciprocal axes of the conventional cell.", "The remaining notes are on the crystal's structure and ground state.", "In a crystal of molecules, the gap in r²SCAN+rVV10 was typically 35 to 45% narrower than by G₀W₀ in our tests."], "structure": {"cell": {"a": 8.666, "b": 8.909, "c": 9.193, "alpha": 73.85, "beta": 78.65, "gamma": 64.27}, "sites": [["C", "2i", 0.002, 0.132, 0.2853], ["C", "2i", 0.0684, 0.6812, 0.795], ["C", "2i", 0.1514, 0.27, 0.0075], ["C", "2i", 0.2294, 0.0804, 0.075], ["H", "2i", 0.0163, 0.6113, 0.7514], ["H", "2i", 0.0193, 0.8808, 0.5918], ["H", "2i", 0.0557, 0.9383, 0.7491], ["H", "2i", 0.1108, 0.3482, 0.5212], ["H", "2i", 0.1726, 0.2913, 0.8839], ["H", "2i", 0.2083, 0.6259, 0.7749], ["H", "2i", 0.1747, 0.0123, 0.034], ["H", "2i", 0.2102, 0.3373, 0.0464], ["H", "2i", 0.2387, 0.9249, 0.2951], ["H", "2i", 0.2533, 0.1088, 0.2835], ["H", "2i", 0.2877, 0.1389, 0.6776], ["H", "2i", 0.3685, 0.0258, 0.0506], ["H", "2i", 0.3671, 0.6047, 0.4279], ["H", "2i", 0.4421, 0.6605, 0.929], ["B", "2i", 0.0712, 0.6445, 0.313], ["B", "2i", 0.2779, 0.6494, 0.1006], ["B", "2i", 0.3388, 0.3888, 0.3038], ["B", "2i", 0.4118, 0.734, 0.5418], ["B", "2i", 0.4573, 0.9127, 0.6639], ["O", "2i", 0.0294, 0.6605, 0.9546], ["O", "2i", 0.0841, 0.2721, 0.6142], ["O", "2i", 0.1351, 0.7369, 0.1903], ["O", "2i", 0.1586, 0.4719, 0.3612], ["O", "2i", 0.3175, 0.7215, 0.4461], ["O", "2i", 0.332, 0.7379, 0.971], ["O", "2i", 0.3531, 0.8874, 0.5848], ["O", "2i", 0.3686, 0.4777, 0.1489], ["O", "2i", 0.3829, 0.2108, 0.3049], ["O", "2i", 0.4048, 0.0635, 0.7054], ["O", "2i", 0.4454, 0.4009, 0.4043], ["N", "2i", 0.191, 0.0532, 0.2437]], "relaxed_in": "r²SCAN+rVV10", "starting_structure": "a measured one from the Crystallography Open Database"}, "values": {"r²SCAN_gap_without_the_coupling_eV": 5.87, "r²SCAN_gap_with_the_coupling_eV": 5.87, "valence_top_at": "near k = (0.33, 0.08, 0.08)", "conduction_bottom_at": "Γ", "valence_spin_splitting_meV": 0, "valence_spin_splitting_coefficient_α_eV_Å": 0, "conduction_spin_splitting_meV": 0, "conduction_spin_splitting_coefficient_α_eV_Å": 0}, "ground_state": {"method": "r²SCAN+rVV10", "program": "dft", "energy_above_hull_meV_per_atom": 78, "magnetic_order": "none"}, "notes_on_the_results": {"notes": ["Without the coupling, neither edge is a threefold level that lies clear of the other bands, so no split-off energy is given."]}, "run_times": {"this_property": ["r²SCAN single point, 2 runs (70 atoms): 13 s (3×3×3 k-mesh) and 25 s (80 k-points) on 16 vCPUs (AMD EPYC).", "r²SCAN single point with band energies, 2 runs (70 atoms, 3×3×3 k-mesh): 16 s (bands at 30 k-points) and 32 s (bands at 96 k-points) on 16 vCPUs (AMD EPYC).", "r²SCAN+SOC single point with band energies (70 atoms, 3×3×3 k-mesh, with a search for the band edges over many further k-points): 42 s on 16 vCPUs (AMD EPYC).", "Together these used 34 vCPU-minutes."]}}